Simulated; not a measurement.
{"formula": "Cu3TiS4", "space_group": "I-42m", "property": "band gap", "method": {"name": "HSE06, without phonons or spin–orbit coupling", "program": "dft", "known_error": "In our tests HSE06 and r²SCAN disagreed on which magnets are half-metals, as on Co₂MnSi and Co₂FeSi, and we have no test of one spin's gap against measurement."}, "notes": ["HSE06 exaggerates a metal's splitting of the spins, and can make a half-metal of one that really has no such gap, or no moments.", "The calculation keeps the crystal's symmetry, so it could miss a gap that needs orbitals or charges to order, or atoms to pair."], "caution": "The crystal's structure or ground state is in some doubt; see the notes after the results.", "values": {"band_gap_eV": 0.0, "gap_of_one_spin_eV": 2.02, "sizes_of_the_largest_moments_within_atomic_spheres_μB": {"Cu": 0.23}}, "structure": {"cell": {"a": 5.278, "c": 10.569}, "sites": [["Cu", "2a", 0, 0, 0], ["Cu", "4d", 0, 0.5, 0.25], ["Ti", "2b", 0, 0, 0.5], ["S", "8i", 0.2503, 0.2503, 0.3747]], "relaxed_in": "r²SCAN", "starting_structure": "a calculated one from the Alexandria database"}, "ground_state": {"method": "r²SCAN", "program": "dft", "energy_above_hull_meV_per_atom": 30, "band_gap_eV": 0.0, "magnetic_order": "ferromagnetic"}, "notes_on_the_results": {"notes": ["It is a half-metal in HSE06: the majority spin has a gap of 2.02 eV, with the Fermi level about 0.1 eV above the gap's lower edge.", "In r²SCAN it isn't a half-metal.", "The remaining notes are on the crystal's structure and ground state.", "Another structure of this formula, one from Alexandria in space group P-43m, lies 9 meV per atom below the crystal.", "DFT often gives a metal weak moments that the real one lacks, so this one's may not be real."]}, "run_times": {"this_property": ["HSE06 single point with band energies (8 atoms, 5×5×5 k-mesh, bands at 11 k-points, spin-polarised): 1.7 min on 16 vCPUs (Intel Xeon).", "PBEsol+U single point (8 atoms, 16 k-points, spin-polarised): 6 s on 4 vCPUs (Intel Xeon).", "HSE06 single point (8 atoms, 5×5×5 k-mesh, spin-polarised): 39 s on 16 vCPUs (Intel Xeon).", "Together these used 37 vCPU-minutes."]}}